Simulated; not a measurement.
{"formula": "CrRh2O6", "space_group": "P-31m", "property": "band gap", "method": {"name": "HSE06, without phonons or spin–orbit coupling", "program": "dft", "known_error": "In our tests HSE06 and r²SCAN disagreed on which magnets are half-metals, as on Co₂MnSi and Co₂FeSi, and we have no test of one spin's gap against measurement."}, "notes": ["HSE06 exaggerates a metal's splitting of the spins, and can make a half-metal of one that really has no such gap, or no moments.", "The calculation keeps the crystal's symmetry, so it could miss a gap that needs orbitals or charges to order, or atoms to pair.", "Spin–orbit coupling, which is left out, can open a gap in a partly filled 4d or 5d shell.", "The remaining notes are on the crystal's structure and ground state.", "Without a U, r²SCAN can turn an insulating oxide or halide with moments into a metal.", "r²SCAN can give a metal moments that are too large, or that the real one lacks, and can choose the wrong order."], "caution": "The crystal's structure or ground state is in some doubt; see the notes after the results.", "structure": {"cell": {"a": 4.951, "c": 4.192}, "sites": [["Cr", "1a", 0, 0, 0], ["Rh", "2d", "1/3", "2/3", 0.5], ["O", "6k", 0.3314, 0, 0.2442]], "relaxed_in": "r²SCAN", "starting_structure": "a calculated one from the Alexandria database"}, "values": {"band_gap_eV": 0.0, "gap_of_one_spin_eV": 3.1}, "ground_state": {"method": "r²SCAN", "program": "dft", "energy_above_hull_meV_per_atom": 125, "band_gap_eV": 0.0, "magnetic_order": "ferrimagnetic"}, "notes_on_the_results": {"notes": ["It is a half-metal in HSE06: the spin of the negative moments has a gap of 3.10 eV, with the Fermi level about 1.1 eV above the gap's lower edge.", "In r²SCAN it is a half-metal too.", "The remaining notes are on the crystal's structure and ground state.", "The crystal lies 125 meV per atom above another structure of this formula, one built by analogy with a form of Rh₂MoO₆, in space group P4_2/mnm.", "The ground state leaves out spin–orbit coupling, which is strong on Rh, and can change or remove the moments, and with them the order and any gap."]}, "run_times": {"this_property": ["HSE06 single point with band energies, 2 runs (9 atoms, 252 k-points, bands at 15 k-points, spin-polarised): 58 to 69 s each on 16 vCPUs (AMD EPYC).", "PBEsol+U single point, 6 runs (9 atoms, 36 k-points, spin-polarised): 4 to 12 s each on 4 vCPUs, summing to 43 s.", "PBEsol+U search for the lowest filling of the orbitals (9 atoms, 36 k-points, spin-polarised, light settings): 7 s on 4 vCPUs (Intel Xeon).", "Together these used 37 vCPU-minutes."]}}